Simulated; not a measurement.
{"formula": "Rb2Ag2SrCl6", "space_group": "C2/m", "property": "spin–orbit splittings at the band edges", "method": {"name": "r²SCAN with spin–orbit coupling", "program": "dft", "known_error": "In our tests on 11 semiconductors with no atom heavier than tellurium, r²SCAN's split-off energies were typically 5% under the measured ones (in Carrier and Wei, arXiv:cond-mat/0403409), while its gaps are usually too narrow, and its spin splittings have had only one test against measurement (Sakano et al., arXiv:1205.3005)."}, "notes": ["The bands, and so the gap, were made self-consistent with spin–orbit coupling, with no atom moved.", "The crystal has an inversion, which with time reversal keeps every level twofold, so no band's spins are split.", "Coordinates of k are in the reciprocal axes of the conventional cell.", "The remaining notes are on the crystal's structure and ground state.", "r²SCAN+rVV10 puts Cu's and Ag's filled d levels too high, so such a compound's gap is typically 1 to 2 eV too narrow, and can close."], "structure": {"cell": {"a": 13.964, "b": 7.434, "c": 7.32, "beta": 118.1}, "sites": [["Rb", "4i", 0.2411, 0, 0.6865], ["Ag", "4i", 0.4253, 0, 0.2884], ["Sr", "2a", 0, 0, 0], ["Cl", "4i", 0.2271, 0, 0.1183], ["Cl", "8j", 0.0632, 0.2578, 0.3255]], "relaxed_in": "r²SCAN+rVV10", "starting_structure": "a calculated one from the Alexandria database"}, "values": {"r²SCAN_gap_without_the_coupling_eV": 3.47, "r²SCAN_gap_with_the_coupling_eV": 3.45, "valence_top_at": "zone-boundary point k = (0, 0, 0.5)", "conduction_bottom_at": "Γ", "valence_spin_splitting_meV": 0, "valence_spin_splitting_coefficient_α_eV_Å": 0, "conduction_spin_splitting_meV": 0, "conduction_spin_splitting_coefficient_α_eV_Å": 0}, "ground_state": {"method": "r²SCAN+rVV10", "program": "dft", "energy_above_hull_meV_per_atom": 76, "magnetic_order": "none"}, "notes_on_the_results": {"notes": ["Without the coupling, neither edge is a threefold level that lies clear of the other bands, so no split-off energy is given."]}, "run_times": {"this_property": ["r²SCAN single point, 2 runs (11 atoms): 14 s (30 k-points) and 27 s (120 k-points) on 4 vCPUs (Intel Xeon).", "r²SCAN single point with band energies (11 atoms, 30 k-points, bands at 81 k-points): 21 s on 16 vCPUs (Intel Xeon).", "r²SCAN single point with band energies (11 atoms, 30 k-points, bands at 20 k-points): 17 s on 4 vCPUs (Intel Xeon).", "r²SCAN+SOC single point with band energies (11 atoms, 30 k-points, with a search for the band edges over many further k-points): 24 s on 16 vCPUs (Intel Xeon).", "Together these used 16 vCPU-minutes."]}}